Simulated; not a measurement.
{"material": "amorphous SiO₂/largely crystalline HfO₂ with an oxide layer of 75% Te and 25% Ga", "family": "dipole layers between amorphous silica and largely crystalline hafnia", "design": {"dopant": "Ga", "codopant": "Te", "share": 75}, "added_cations_1e14_per_cm2": {"Ga": 1.81, "Te": 5.44}, "method": "Learned potentials made this structure. NEP89 quenched the two films, and PET-MAD relaxed them, and then, with every mass set to 25 u, melted the middle of the stack at 5000 K, held it at 3200 K for 4.5 ps, cooled it to 1400 K in 9 ps and then to 100 K, and relaxed it. r²SCAN at 500 eV (PAW, Γ point, dipole correction) then relaxed it for up to 12 steps, towards 0.12 eV/Å. Atoms tagged 0 stayed where the potentials put them, and those tagged 2 moved as one body. The undoped stacks' and crystalline oxides' values were calculated beforehand in the DFT code, with the same PAW files. A threshold shift is the vacuum step of a blank, which is the same stack with a layer of HfO₂, less this stack's.", "check_against_measurements": "This method missed its check: for six elements, differences between mean shifts were 0.32 V off, where 0.25 was allowed and predicting no change gives 0.44. That supports a large change's direction, and not its size. The other quantities are unchecked. No measured shift was compared for Ga. No measured shift was compared for Te.", "limits": "There is no silicon channel, gate metal or fixed charge, and the layer was put at the interface by hand. The potentials have no explicit long-range electrostatics. PET-MAD's energies favour large dipoles more than r²SCAN's do, so it probably exaggerates differences between layers. The slab's free faces can set its gap. The melt's height is fixed by an assumed volume for each oxide, which the added thickness mostly repeats.", "note": "This is one small glass. Its step scatters from glass to glass by 0.6 to 1.2 V, depending on the layer, so only the mean of many is a prediction. A state's shares are as the DFT code divides it among the atoms, and another division would give other shares.", "zero_of_the_shifts": "The blank only adds HfO₂ to HfO₂, which should shift nothing, yet its vacuum step lies 0.26 ± 0.05 V from that of the stack with no layer, for an unknown cause. So the zero of these shifts is unsure by about that much, and those from the blank were mostly more negative than the measured ones.", "threshold_shift_of_all_cells_V": {"mean": -0.64, "standard_error": 0.068, "cells": 127, "mean_from_the_stack_with_no_layer": -0.374}, "r2SCAN": {"vacuum_step_hafnia_less_silica_eV": -2.317, "slab_gap_eV": 1.24, "highest_filled_state_shares": {"O": 0.94, "Si": 0.06, "Hf": 0.0, "Te": 0.0, "Ga": 0.0}, "lowest_empty_state_shares": {"O": 0.44, "Si": 0.01, "Hf": 0.02, "Te": 0.53, "Ga": 0.0}, "threshold_shift_V": 0.459, "largest_force_left_eV_per_angstrom": 0.131, "dopants": {"Ga": {"effective_coordination_number": 3.97, "oxygen_bond_angstrom": 1.829, "share_of_its_oxygens_on_Si": 0.62, "share_of_its_oxygens_on_Hf": 0.12}, "Te": {"effective_coordination_number": 3.2, "oxygen_bond_angstrom": 1.921, "share_of_its_oxygens_on_Si": 0.24, "share_of_its_oxygens_on_Hf": 0.53}}, "Si_O_Si_bridges": 42, "oxygens_on_one_Si": 12, "O_O_bonds": 0}, "structure_from_the_learned_potentials": {"cell_angstrom": [10.5, 10.5, 30.0], "elements": "O O Si O Si O O O O O Si Si O O O O O O O Si O O Si O O O O O Si O O O O Si O Si O Si O O Si O O O Si O O O Si O Si Si Si Si Si O O O O O O O O O Si Si Si Si O Si O Si Hf O O O Hf Hf O O O O O O Hf Hf O O O O O O O O O O O O O O O Hf Hf O O Hf Hf O O Hf Hf O O O Hf O O Hf Hf Hf O Hf O O O O O Hf O O Hf Hf O Hf O O O O Hf Hf O O Hf Hf Te Te Ga O O O Te O O O O O O O Te O O O Te Te O Ga O", "tags": "00010011011110000011101100110101000001010110010010111111110011111000000011221221212122212111122122222211211112222122112211212112221121111212111211111111111111111111111", "positions_angstrom": [[3.497, 2.172, 6.591], [4.709, 10.22, 8.918], [0.591, 2.062, 8.953], [7.463, 2.592, 9.552], [2.102, 1.363, 6.601], [1.678, 7.81, 5.494], [2.791, 3.717, 11.573], [4.127, 0.29, 13.349], [9.574, 1.588, 8.61], [8.432, 0.626, 10.966], [6.777, 3.948, 10.026], [5.142, 0.444, 17.0], [5.385, 3.694, 10.852], [1.025, 2.388, 5.936], [9.637, 4.157, 6.684], [4.038, 8.484, 6.146], [7.383, 0.137, 8.56], [5.687, 0.768, 6.751], [4.867, 8.094, 11.224], [4.172, 4.543, 11.467], [7.772, 4.627, 11.084], [10.448, 8.305, 9.226], [4.63, 0.988, 9.905], [0.399, 3.784, 12.746], [1.365, 6.654, 7.874], [8.922, 6.267, 8.305], [7.751, 8.237, 9.759], [2.387, 7.917, 10.146], [2.509, 8.99, 6.252], [1.91, 9.659, 12.501], [2.26, 10.498, 5.726], [5.829, 0.875, 10.956], [4.19, 7.248, 8.522], [8.236, 1.189, 9.428], [9.948, 6.637, 5.959], [6.011, 10.142, 7.893], [7.526, 5.428, 6.265], [3.919, 7.344, 10.124], [5.747, 3.474, 6.666], [0.344, 7.611, 13.383], [4.978, 2.168, 7.206], [8.675, 0.676, 16.757], [1.866, 1.671, 12.866], [4.911, 2.234, 8.849], [9.001, 5.64, 6.813], [6.998, 6.821, 12.305], [5.216, 6.1, 6.626], [1.629, 1.094, 8.15], [1.44, 2.9, 11.885], [0.963, 3.523, 8.313], [5.974, 8.062, 12.455], [9.051, 7.413, 9.495], [7.073, 0.426, 11.863], [2.886, 0.485, 12.366], [8.268, 5.928, 11.885], [3.861, 5.802, 10.566], [10.061, 10.043, 14.386], [7.987, 5.489, 17.392], [6.573, 4.87, 8.719], [2.074, 9.091, 7.804], [6.917, 9.405, 12.389], [3.287, 0.865, 10.825], [0.767, 2.245, 10.563], [6.036, 0.85, 15.684], [10.13, 4.572, 13.926], [6.244, 4.941, 7.112], [4.938, 7.596, 7.154], [1.471, 7.997, 8.799], [6.199, 8.6, 7.426], [1.042, 6.544, 6.275], [1.518, 5.007, 5.991], [0.704, 3.779, 6.711], [9.919, 8.799, 20.392], [4.233, 2.753, 14.439], [6.406, 6.417, 22.691], [9.906, 3.894, 22.502], [6.253, 3.828, 20.338], [8.156, 5.302, 22.983], [8.152, 9.181, 24.437], [7.97, 10.413, 20.77], [6.406, 3.893, 22.5], [6.114, 7.214, 19.152], [2.906, 6.417, 22.693], [10.016, 7.342, 18.736], [4.655, 5.303, 22.983], [1.154, 0.054, 22.969], [8.159, 6.742, 24.503], [7.411, 2.844, 18.901], [9.905, 1.174, 22.683], [4.703, 5.039, 12.932], [8.221, 7.71, 20.499], [8.176, 4.666, 20.799], [4.728, 5.192, 20.759], [4.653, 9.182, 24.441], [4.656, 6.741, 24.506], [1.118, 5.103, 20.848], [6.403, 9.145, 22.488], [4.654, 3.928, 24.452], [9.906, 6.42, 22.682], [4.653, 1.486, 24.498], [9.906, 9.148, 22.486], [6.406, 7.892, 24.074], [4.515, 6.214, 18.48], [4.687, 9.71, 20.728], [2.906, 9.143, 22.487], [8.092, 7.374, 18.222], [9.966, 3.77, 20.358], [6.152, 4.486, 15.343], [10.483, 4.571, 18.563], [1.154, 5.302, 22.982], [9.906, 7.89, 24.068], [1.156, 3.928, 24.454], [1.155, 1.486, 24.5], [0.736, 5.549, 14.748], [2.906, 7.891, 24.074], [2.904, 1.169, 22.682], [1.352, 6.184, 17.009], [0.634, 4.257, 16.699], [9.905, 2.636, 24.081], [6.405, 2.635, 24.08], [1.457, 2.587, 20.259], [0.916, 0.986, 19.147], [8.154, 3.928, 24.456], [2.87, 4.888, 18.794], [2.904, 3.893, 22.498], [3.078, 7.498, 19.087], [6.035, 0.706, 18.286], [4.654, 0.053, 22.968], [1.15, 6.741, 24.504], [6.405, 1.169, 22.685], [8.076, 0.746, 18.802], [3.085, 3.706, 20.427], [8.155, 1.486, 24.502], [2.795, 9.161, 20.27], [1.099, 10.347, 20.898], [4.471, 9.522, 16.646], [1.157, 7.815, 20.603], [1.154, 9.181, 24.44], [1.286, 6.333, 19.181], [8.155, 0.056, 22.968], [7.466, 9.256, 18.546], [2.486, 10.355, 18.749], [6.533, 8.901, 20.359], [2.905, 2.635, 24.078], [8.227, 9.949, 15.434], [0.041, 9.278, 12.643], [4.414, 8.104, 15.5], [5.657, 4.453, 18.269], [1.101, 2.113, 17.295], [8.921, 5.397, 13.3], [7.095, 3.854, 17.117], [9.939, 10.112, 18.868], [3.938, 1.642, 17.103], [8.473, 8.281, 16.322], [2.395, 3.658, 15.879], [7.036, 1.394, 13.162], [9.395, 6.659, 10.976], [5.326, 8.005, 13.935], [2.477, 1.77, 15.925], [2.659, 7.745, 14.905], [4.67, 6.649, 16.598], [9.585, 1.973, 19.636], [0.925, 7.392, 15.419], [4.374, 4.67, 14.776], [4.703, 2.594, 20.417], [5.446, 1.38, 14.038], [9.813, 3.692, 15.272]]}, "structure_after_r2SCAN": {"cell_angstrom": [10.5, 10.5, 30.0], "elements": "O O Si O Si O O O O O Si Si O O O O O O O Si O O Si O O O O O Si O O O O Si O Si O Si O O Si O O O Si O O O Si O Si Si Si Si Si O O O O O O O O O Si Si Si Si O Si O Si Hf O O O Hf Hf O O O O O O Hf Hf O O O O O O O O O O O O O O O Hf Hf O O Hf Hf O O Hf Hf O O O Hf O O Hf Hf Hf O Hf O O O O O Hf O O Hf Hf O Hf O O O O Hf Hf O O Hf Hf Te Te Ga O O O Te O O O O O O O Te O O O Te Te O Ga O", "tags": "00010011011110000011101100110101000001010110010010111111110011111000000011221221212122212111122122222211211112222122112211212112221121111212111211111111111111111111111", "positions_angstrom": [[3.497, 2.172, 6.591], [4.709, 10.22, 8.918], [0.591, 2.062, 8.953], [7.425, 2.564, 9.538], [2.102, 1.363, 6.601], [1.678, 7.81, 5.494], [2.799, 3.7, 11.497], [4.173, 0.206, 13.349], [9.574, 1.588, 8.61], [8.504, 0.635, 10.943], [6.789, 3.938, 10.012], [5.141, 0.275, 16.938], [5.43, 3.741, 10.908], [1.025, 2.388, 5.936], [9.637, 4.157, 6.684], [4.038, 8.484, 6.146], [7.383, 0.137, 8.56], [5.687, 0.768, 6.751], [4.869, 8.146, 11.156], [4.162, 4.553, 11.462], [7.882, 4.568, 10.999], [10.448, 8.305, 9.226], [4.679, 0.985, 9.907], [0.345, 3.73, 12.567], [1.365, 6.654, 7.874], [8.922, 6.267, 8.305], [7.742, 8.259, 9.731], [2.374, 7.914, 10.152], [2.509, 8.99, 6.252], [1.937, 9.672, 12.454], [2.26, 10.498, 5.726], [5.879, 0.867, 10.969], [4.19, 7.248, 8.522], [8.236, 1.189, 9.428], [9.948, 6.637, 5.959], [6.011, 10.142, 7.893], [7.526, 5.428, 6.265], [3.912, 7.353, 10.109], [5.747, 3.474, 6.666], [0.56, 7.475, 13.091], [4.978, 2.168, 7.206], [8.894, 0.458, 16.285], [1.962, 1.683, 12.866], [4.911, 2.234, 8.849], [9.001, 5.64, 6.813], [6.934, 6.71, 12.129], [5.216, 6.1, 6.626], [1.629, 1.094, 8.15], [1.477, 2.854, 11.835], [0.963, 3.523, 8.313], [6.046, 8.043, 12.297], [9.017, 7.444, 9.457], [7.153, 0.368, 11.814], [2.946, 0.465, 12.356], [8.277, 5.906, 11.779], [3.873, 5.822, 10.575], [9.971, 9.826, 13.925], [8.144, 5.321, 17.045], [6.573, 4.87, 8.719], [2.074, 9.091, 7.804], [7.06, 9.32, 12.229], [3.348, 0.879, 10.833], [0.818, 2.136, 10.55], [6.157, 0.786, 15.761], [10.103, 4.535, 13.736], [6.244, 4.941, 7.112], [4.938, 7.596, 7.154], [1.471, 7.997, 8.799], [6.199, 8.6, 7.426], [1.042, 6.544, 6.275], [1.518, 5.007, 5.991], [0.704, 3.779, 6.711], [10.01, 8.628, 19.949], [4.466, 2.622, 14.35], [6.488, 6.202, 22.23], [9.988, 3.679, 22.04], [6.334, 3.554, 19.863], [8.238, 5.087, 22.522], [8.233, 8.966, 23.976], [8.1, 10.274, 20.268], [6.488, 3.678, 22.039], [6.147, 7.185, 18.774], [2.987, 6.202, 22.232], [10.144, 7.18, 18.354], [4.737, 5.088, 22.522], [1.236, -0.161, 22.508], [8.241, 6.527, 24.042], [7.331, 2.467, 18.43], [9.987, 0.959, 22.222], [4.544, 5.078, 12.973], [8.258, 7.657, 19.953], [8.258, 4.406, 20.304], [4.822, 4.976, 20.275], [4.735, 8.967, 23.98], [4.737, 6.526, 24.046], [1.237, 4.898, 20.42], [6.484, 8.93, 22.027], [4.736, 3.713, 23.992], [9.988, 6.205, 22.22], [4.735, 1.271, 24.037], [9.988, 8.933, 22.025], [6.488, 7.677, 23.613], [4.65, 6.034, 18.176], [4.701, 9.6, 20.381], [2.987, 8.928, 22.026], [8.215, 7.201, 17.849], [10.089, 3.564, 19.919], [6.377, 4.43, 15.005], [10.591, 4.449, 18.185], [1.236, 5.087, 22.521], [9.988, 7.675, 23.608], [1.238, 3.713, 23.993], [1.237, 1.271, 24.039], [0.76, 5.471, 14.501], [2.987, 7.676, 23.613], [2.986, 0.954, 22.221], [1.522, 6.068, 16.662], [0.763, 4.154, 16.344], [9.987, 2.421, 23.62], [6.487, 2.42, 23.619], [1.509, 2.379, 19.891], [1.008, 0.805, 18.722], [8.236, 3.713, 23.995], [2.965, 4.681, 18.345], [2.985, 3.678, 22.037], [3.195, 7.307, 18.722], [5.959, 0.178, 18.33], [4.735, -0.162, 22.507], [1.232, 6.526, 24.043], [6.487, 0.954, 22.224], [8.221, 0.559, 18.272], [3.152, 3.498, 19.976], [8.237, 1.271, 24.041], [2.864, 8.977, 19.845], [1.178, 10.162, 20.453], [4.4, 9.464, 16.363], [1.253, 7.633, 20.222], [1.236, 8.966, 23.979], [1.394, 6.173, 18.796], [8.237, -0.159, 22.507], [7.631, 9.092, 17.892], [2.546, 10.142, 18.294], [6.528, 8.966, 19.752], [2.987, 2.42, 23.617], [8.353, 9.625, 15.097], [0.147, 9.06, 12.253], [4.493, 8.014, 15.274], [5.828, 4.302, 17.827], [1.243, 2.007, 16.966], [8.902, 5.425, 13.215], [7.279, 3.721, 16.655], [10.064, 9.935, 18.432], [4.012, 1.567, 16.979], [8.84, 7.991, 15.902], [2.371, 3.422, 15.336], [7.162, 1.226, 13.184], [9.416, 6.68, 10.936], [5.513, 8.068, 13.81], [2.634, 1.584, 15.67], [2.862, 7.423, 14.583], [4.895, 6.549, 16.309], [9.675, 1.857, 19.021], [1.104, 7.306, 15.101], [4.503, 4.509, 14.76], [4.749, 2.379, 19.991], [5.587, 1.178, 14.057], [9.797, 3.643, 15.07]]}, "run_times": ["melt and quench of 2 cells with the learned potential PET-MAD, 64 runs (167 atoms): 2,304 to 5,700 s each on 4 vCPUs (AMD EPYC, Intel Xeon).", "r²SCAN relaxation, 128 runs (167 atoms): 124 to 1,288 s each on 16 vCPUs (AMD EPYC, Intel Xeon).", "HSE06 single point, 3 runs (167 atoms): 437 to 602 s each on 16 vCPUs (AMD EPYC)."]}